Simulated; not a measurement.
{"title": "The residual resistivity of Ru (hcp) with Br on sites of Ru, 6.2 for each 100 of all its sites", "composition, at.%": {"Ru": 93.8, "Br": 6.2}, "the perfect crystal": "Ru (hcp), P6_3/mmc (194)", "series": ["The residual resistivity of Ru (hcp) with Br on sites of Ru", "The residual resistivity of Ru (hcp) with defects, about 6 for each 100 of all the crystal's sites", "The residual resistivity of metals with Br on sites of the host, about 6 for each 100 of all the crystal's sites"], "method": "The Kubo–Greenwood formula, summed by our own script on the levels and velocities of plane-wave PAW DFT in VASP 6.6.1, in r²SCAN, PBEsol and LDA, all on structures that PBEsol relaxed at 400 eV on 2×2×2 k-points. Each method has one self-consistent run on each cell, on 8 other inequivalent k-points, at 400 eV, with a Gaussian smearing of 0.1 eV and the PBE PAW datasets Br and Ru. The runs have no spin, and no moments were tried. A periodic cell conducts perfectly by itself, so each one's conductivity, as a mean over directions, was summed with an added scattering rate η of 0.1 to 0.5 eV (a Lorentzian's half width), and fitted to 1/(ρ + aη) + cη. The result is the cells' mean ρ, and the extrapolation is our own. The atoms are at rest, so it leaves out phonons, as well as grain boundaries, surfaces, spin–orbit coupling and localisation beyond the cell.", "structures found by": "Three supercells of different shapes each had 192 Ru sites. In each, 12 random Ru atoms were replaced by Br. Each cell was shaken and relaxed on the learned potential PET-MAD, and PBEsol then relaxed its atoms and its cell. The disorder is frozen in, and wasn't annealed. We didn't calculate whether the crystal would hold so much, or would hold it in this form, so a real film may instead have other defects, clusters or a second phase.", "our tests": "We compared about 680 of our results with about 3 defects for each 100 sites, in PBEsol, with the dilute limit by another method and program, which they needn't match exactly. In hosts with ample carriers, about 530 defects with no spin gave a median of 0.99 times that limit, with four fifths between 0.78 and 1.22 times, and all between 0.3 and 2.5. Another 70 weak scatterers, whose limit is under 5 µΩ·cm, gave 0.8 to 2.3 times, and 34 that were run with spin 0.2 to 1.9. In semimetals and other hosts with few carriers, 46 gave 0.1 to 3.3 times. That leaves out the cases that we call unresolved and ten whose guests lay in another place, and no larger amount was compared. The functionals share these errors, so their spread is no bound on them.", "lab check": "This method narrowly passed its lab check on crystals. r²SCAN (or PBEsol, for three with moments) was off by a factor of 1.32 on average, where our limit for passing is 1.35, against the measured residual resistivities of 21 crystals with 2 to 26% of vacancies or solutes. It gave 0.6 to 1.3 times the measured value, but 3.5 times for one nitride whose perfect crystal is unstable. It put in the right order all ten pairs that differ only in amount, and whose measured values differ by over 20%. None had interstitials or exchanged atoms, and none was of NiAl, TiN, Ru, Mo, Rh or Ir.", "results": {"r²SCAN": {"the residual resistivity, in µΩ·cm": 53.9, "the same from each cell alone, µΩ·cm": [52.5, 54.8, 54.4], "the same from η of 0.2 to 0.6 eV, µΩ·cm": 54.2, "the same for the perfect crystal, which should give zero, µΩ·cm": 0.3, "states at the Fermi level, per eV and atom": 0.83, "the perfect crystal's states there": 0.83}, "PBEsol": {"the residual resistivity, in µΩ·cm": 53.8, "the same from each cell alone, µΩ·cm": [52.5, 54.6, 54.2], "the same from η of 0.2 to 0.6 eV, µΩ·cm": 54.1, "the same for the perfect crystal, which should give zero, µΩ·cm": 0.3, "states at the Fermi level, per eV and atom": 0.86, "the perfect crystal's states there": 0.85}, "LDA": {"the residual resistivity, in µΩ·cm": 53.3, "the same from each cell alone, µΩ·cm": [52.0, 54.1, 53.7], "the same from η of 0.2 to 0.6 eV, µΩ·cm": 53.6, "the same for the perfect crystal, which should give zero, µΩ·cm": 0.3, "states at the Fermi level, per eV and atom": 0.86, "the perfect crystal's states there": 0.86}}, "the methods' range, as % of their mean": 1, "the resistivity over the number of defects for each 100 of all the sites, µΩ·cm": {"r²SCAN": 8.6, "PBEsol": 8.6, "LDA": 8.5}, "each element's rough share of the states at the Fermi level within the atoms' spheres, in r²SCAN, %": {"Ru": 98, "Br": 2}, "the relaxed cells, in PBEsol": {"density, g/cm³": 12.2, "the perfect crystal's density, g/cm³": 12.7, "swelling over the perfect crystal with as many sites, % by volume (unsure by 0.5 points or more)": 2.4, "the largest principal strain of any cell against the perfect crystal, at equal volumes, % (unsure by up to 2 points)": 0.4, "rms move of the atoms from their sites, Å": 0.1, "shortest and typical distance from an atom of the first element to the nearest of the second, Å": {"Br–Br": [2.94, 3.49], "Br–Ru": [2.46, 2.51], "Ru–Ru": [2.52, 2.59]}}, "the first cell": {"vectors, Å": [[5.416, -9.374, -8.57], [10.811, 0.0, 8.557], [-5.405, -9.355, 8.556]], "atoms, Å": [["Br", 0.11, -12.4, 5.45], ["Br", 5.43, -12.69, 1.03], ["Br", 5.47, -10.72, -1.29], ["Br", 4.15, -10.08, 9.41], ["Br", 5.35, -6.08, -1.27], ["Br", 9.47, -10.13, 1.33], ["Br", 9.48, -8.57, -1.26], ["Br", 2.51, -15.7, -1.26], ["Br", 6.68, -3.8, 3.33], ["Br", 1.19, -8.75, -1.16], ["Br", 10.82, -5.97, 7.51], ["Br", -1.36, -3.73, 3.06], ["Ru", 1.35, -14.81, 1.09], ["Ru", 2.73, -15.62, 3.15], ["Ru", 0.01, -12.5, 1.1], ["Ru", 1.37, -13.28, 3.16], ["Ru", 1.46, -13.23, 7.57], ["Ru", -1.4, -10.09, 5.34], ["Ru", 0.0, -10.88, 7.52], ["Ru", -2.7, -7.88, 5.29], ["Ru", -1.31, -8.63, 7.51], ["Ru", 2.73, -17.2, 1.12], ["Ru", 4.08, -17.96, 3.21], ["Ru", 4.07, -14.83, 5.35], ["Ru", 5.44, -15.52, 7.47], ["Ru", 2.64, -12.48, 1.06], ["Ru", 4.04, -13.28, 3.23], ["Ru", 2.78, -12.5, 5.32], ["Ru", 4.07, -13.25, 7.51], ["Ru", 1.36, -10.16, 1.15], ["Ru", 2.7, -10.94, 3.23], ["Ru", 1.39, -10.08, 5.34], ["Ru", 2.66, -10.96, 7.43], ["Ru", 1.29, -10.14, 9.66], ["Ru", 2.73, -10.86, 11.79], ["Ru", -0.02, -7.83, 1.18], ["Ru", 1.35, -8.57, 3.22], ["Ru", 0.0, -7.81, 5.38], ["Ru", 1.37, -8.58, 7.5], ["Ru", 0.0, -7.79, 9.63], ["Ru", 1.37, -8.58, 11.76], ["Ru", -1.31, -5.48, 5.35], ["Ru", 0.07, -6.24, 7.49], ["Ru", 4.06, -14.9, 1.08], ["Ru", 5.41, -15.6, 3.19], ["Ru", 2.69, -12.49, -3.16], ["Ru", 4.02, -13.27, -1.12], ["Ru", 6.78, -14.84, 5.34], ["Ru", 8.12, -15.62, 7.47], ["Ru", 6.8, -13.28, 3.26], ["Ru", 5.41, -12.5, 5.32], ["Ru", 6.77, -13.29, 7.46], ["Ru", 5.46, -12.55, 9.62], ["Ru", 6.76, -13.25, 11.74], ["Ru", 3.99, -10.14, -3.28], ["Ru", 3.99, -10.06, 1.15], ["Ru", 5.4, -10.9, 3.27], ["Ru", 4.06, -10.14, 5.37], ["Ru", 5.46, -10.96, 7.44], ["Ru", 5.42, -10.95, 11.81], ["Ru", 2.74, -7.77, -3.3], ["Ru", 4.04, -8.56, -1.07], ["Ru", 2.74, -7.79, 1.15], ["Ru", 4.06, -8.57, 3.28], ["Ru", 2.69, -7.82, 5.35], ["Ru", 4.06, -8.52, 7.46], ["Ru", 2.66, -7.74, 9.64], ["Ru", 4.05, -8.57, 11.82], ["Ru", 8.12, -17.17, 5.33], ["Ru", 9.46, -17.95, 7.46], ["Ru", 1.37, -5.47, 1.14], ["Ru", 2.71, -6.25, 3.24], ["Ru", 1.34, -5.48, 5.32], ["Ru", 2.68, -6.25, 7.47], ["Ru", 6.83, -14.9, 1.07], ["Ru", 8.12, -15.62, 3.22], ["Ru", 0.05, -3.1, 1.03], ["Ru", 1.43, -3.91, 3.22], ["Ru", 5.44, -12.53, -3.21], ["Ru", 6.85, -13.35, -1.15], ["Ru", 9.46, -14.83, 9.61], ["Ru", 0.01, -15.6, 3.18], ["Ru", 8.12, -12.5, 5.35], ["Ru", 9.47, -13.28, 7.48], ["Ru", 8.11, -12.48, 9.61], ["Ru", -1.38, -13.28, 3.14], ["Ru", 6.73, -10.1, 1.11], ["Ru", 8.05, -10.97, 3.26], ["Ru", 6.77, -10.14, 5.36], ["Ru", 8.12, -10.92, 7.48], ["Ru", 6.83, -10.16, 9.65], ["Ru", 8.13, -10.94, 11.77], ["Ru", 6.76, -10.14, 13.89], ["Ru", -2.7, -10.93, 7.47], ["Ru", 5.41, -7.85, -3.31], ["Ru", 6.72, -8.53, -1.05], ["Ru", 5.38, -7.86, 1.16], ["Ru", 6.76, -8.59, 3.25], ["Ru", 5.42, -7.8, 5.36], ["Ru", 6.76, -8.59, 7.5], ["Ru", 5.44, -7.75, 9.64], ["Ru", 6.75, -8.58, 11.75], ["Ru", 5.42, -7.79, 13.91], ["Ru", -4.08, -8.63, 7.48], ["Ru", 3.99, -5.51, -3.32], ["Ru", 4.05, -5.46, 1.15], ["Ru", 5.39, -6.29, 3.21], ["Ru", 4.07, -5.47, 5.36], ["Ru", 5.43, -6.25, 7.49], ["Ru", 4.05, -5.48, 9.62], ["Ru", 5.4, -6.25, 11.77], ["Ru", 9.46, -14.83, 5.33], ["Ru", 10.74, -15.61, 7.48], ["Ru", -2.75, -12.48, 5.32], ["Ru", 3.96, -3.86, -1.0], ["Ru", 2.7, -3.11, 1.09], ["Ru", 3.97, -3.91, 3.23], ["Ru", 2.71, -3.12, 5.36], ["Ru", 4.06, -3.9, 7.5], ["Ru", 8.16, -12.55, 1.06], ["Ru", 9.48, -13.27, 3.2], ["Ru", 1.35, -0.77, 1.06], ["Ru", 2.7, -1.56, 3.18], ["Ru", 6.85, -10.11, -3.29], ["Ru", 8.14, -11.01, -1.08], ["Ru", 0.03, -17.16, 1.04], ["Ru", 6.76, -8.61, -5.39], ["Ru", 10.8, -12.5, 5.35], ["Ru", 1.32, -13.2, -1.07], ["Ru", 10.86, -10.96, 3.22], ["Ru", 9.47, -10.14, 5.32], ["Ru", 10.78, -11.0, 7.49], ["Ru", 9.45, -10.15, 9.62], ["Ru", -0.01, -10.92, 3.19], ["Ru", 8.07, -7.77, -3.28], ["Ru", 8.02, -7.74, 1.12], ["Ru", 9.45, -8.51, 3.23], ["Ru", 8.12, -7.8, 5.36], ["Ru", 9.38, -8.62, 7.48], ["Ru", 8.12, -7.81, 9.63], ["Ru", -1.36, -8.59, 3.21], ["Ru", 1.44, -14.88, 5.26], ["Ru", 8.16, -6.21, -1.08], ["Ru", 6.82, -5.46, 1.1], ["Ru", 8.14, -6.27, 3.23], ["Ru", 6.77, -5.5, 5.4], ["Ru", 8.04, -6.27, 7.51], ["Ru", 6.76, -5.46, 9.65], ["Ru", 8.07, -6.3, 11.79], ["Ru", 12.13, -14.8, 5.28], ["Ru", 5.39, -3.12, 1.01], ["Ru", 5.38, -3.12, 5.37], ["Ru", 6.76, -3.9, 7.45], ["Ru", 10.83, -12.58, 1.05], ["Ru", 12.1, -13.29, 3.19], ["Ru", -1.34, -10.14, 9.64], ["Ru", 5.38, -1.51, 3.2], ["Ru", 9.48, -10.2, -3.26], ["Ru", 10.86, -11.02, -1.11], ["Ru", 12.17, -10.18, 5.29], ["Ru", 2.72, -10.98, -1.03], ["Ru", 10.87, -7.73, 1.08], ["Ru", 12.17, -8.61, 3.19], ["Ru", 10.79, -7.81, 5.26], ["Ru", 9.47, -5.49, 1.08], ["Ru", 10.82, -6.24, 3.22], ["Ru", 9.42, -5.45, 5.3], ["Ru", 9.43, -5.49, 9.63], ["Ru", 0.02, -6.3, 3.22], ["Ru", 2.75, -12.51, 9.64], ["Ru", 9.56, -3.9, 3.2], ["Ru", 8.16, -3.1, 5.39], ["Ru", 9.43, -3.83, 7.5], ["Ru", 8.05, -3.09, 9.58], ["Ru", 6.77, -0.78, 5.34], ["Ru", 8.13, -1.56, 7.47], ["Ru", 12.24, -10.14, 1.01], ["Ru", 13.48, -10.88, 3.18], ["Ru", 5.46, -17.15, 5.3], ["Ru", 12.24, -8.59, -1.09], ["Ru", 13.53, -7.81, 1.06], ["Ru", 4.06, -8.59, -5.41], ["Ru", 6.76, -14.82, 9.62], ["Ru", 13.51, -6.26, 3.15], ["Ru", 12.21, -5.46, 5.28], ["Ru", 2.75, -6.24, -1.05], ["Ru", 10.83, -3.14, 5.35], ["Ru", 1.39, -3.85, -1.07], ["Ru", 4.06, -10.13, 13.88], ["Ru", 10.83, -1.54, 7.48], ["Ru", 14.87, -10.17, 1.04], ["Ru", 5.45, -10.87, -5.36]]}, "run_times": ["relaxations with the learned potential PET-MAD, and not DFT, 4 runs (192 atoms): 36 to 65 s each on 4 vCPUs (AMD EPYC, Intel Xeon).", "PBEsol relaxation, in VASP, 6 runs (192 atoms): 1,136 to 7,125 s each on 32 vCPUs (AMD EPYC, Intel Xeon).", "r²SCAN single point with optical matrix elements, in VASP, 6 runs (192 atoms): 1,785 to 4,429 s each on 32 vCPUs (AMD EPYC, Intel Xeon).", "PBEsol single point with optical matrix elements, in VASP, 6 runs (192 atoms): 1,512 to 4,363 s each on 32 vCPUs (AMD EPYC).", "LDA single point with optical matrix elements, in VASP, 6 runs (192 atoms): 1,938 to 3,692 s each on 32 vCPUs (AMD EPYC, Intel Xeon)."]}